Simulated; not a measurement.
{"formula": "Al2SbAs", "space_group": "P-4m2", "property": "a dopant's or impurity's charge states, levels and formation energy", "of": {"defect": "Cl on Sb's site"}, "series": ["Guests on Sb's site in Al2SbAs (P-4m2)", "Cl on Sb's site in different crystals"], "results": {"r²SCAN+rVV10": {"method": {"name": "r²SCAN+rVV10 supercell at one k-point, searched from several starting structures in PBEsol, corrected for its size, and set against HSE06's band edges, with the energies of the states that are stable or nearly so from a larger supercell of 96 atoms at four k-points", "program": "VASP 6.6.1 for the supercells and the alignment of the band edges, and our DFT code for the host's permittivities, gap in HSE06 and competing phases, with our own scripts for the search, the relaxations and the size correction", "known_error": "As it's run here, against 16 measured levels of s and p elements on a site (12 in Si or Ge), this method was 0.09 eV off on average, or 7% of the gap (34% at worst), where guessing mid-gap is 31% off. That passed our mark. It gave no value for 2 more. The tests of the method as it's run here weren't blind: the calculation, and our rules for which values count, were refined after results on those cases had been seen, though nothing was fitted to them. Formation energies were checked only for 8 interstitial 3d metals in Si, and were 0.43 eV (16%) from measured ones on average, and mostly too low.", "formation_energies": "They are VASP's, all raised by 0.02 eV, which is our DFT code's difference from it on single points at a charge of 0, each with its own elements. That is because VASP's PAW files here are lighter."}, "values": {"host_band_gap_in_HSE06_eV": 1.33, "stable_charges": [2, 0], "further_charges_may_be_stable": true, "transition_levels": [{"charges": "+2/0", "above_valence_band_eV": 0.58, "below_conduction_band_eV": 0.75}], "formation_energy_with_fermi_level_at_valence_band_top_eV": {"+2": 0.79, "+1": 1.55, "0": 1.96}, "formation_energy_with_fermi_level_in_mid_gap_eV": 1.96, "growth_for_these_energies": {"favours_the_defect": "most", "chemical_potentials_from_elements_at_0_K_eV": {"Cl": -2.47, "Sb": -0.48}, "in_equilibrium_with": ["the phases into which the crystal would decompose, in its place", "elemental Al", "solid AlSb from the Materials Project", "solid AlCl₃ from the Materials Project"]}, "capture_of_a_carrier": {"check_of_the_relaxation_energy": {"method": "r²SCAN+rVV10 in VASP, on its own structures, corrected for each cell's size", "in_the_first_supercell_at_one_k_point_eV": 0.78, "in_96_atoms_with_four_k_points_eV": 0.73}, "charge_before": 1, "captures": "hole", "zero_phonon_line_eV": 0.76, "relaxation_energy_eV": 0.78, "mean_phonon_energy_meV": 22, "huang_rhys_factor": 35.2, "classical_barrier_to_nonradiative_capture_eV": 0.0, "emission_peak_if_radiative_eV": null, "emission_width_at_300_K_eV": null}}, "bader_charges": {"method": "Bader's partition of r²SCAN+rVV10's density in our DFT code, on VASP's structures and spins, in units of e. They are usually much smaller than formal charges.", "by_the_cell's_charge": {"+2": {"guest": -0.92, "atom_that_it_replaces": -1.91, "nearest_neighbours": [{"element": "Al", "count": 2, "mean_charge": 2.06, "in_the_perfect_crystal": 1.98}]}, "0": {"guest": -0.96, "atom_that_it_replaces": -1.91, "nearest_neighbours": [{"element": "Al", "count": 2, "mean_charge": 2.07, "in_the_perfect_crystal": 1.99}]}}}, "second_code": {"method": "Our DFT code repeated the stable states in r²SCAN+rVV10 as single points on VASP's structures and spins, with its own PAW files and its own energies of the elements. It then searched each for a lower electronic state, with the spin free and the atoms held. The structures, the band edges, any change in a larger supercell and any hydrogen-like estimate are taken from the first calculation, so those aren't checked.", "levels_above_valence_band": {"(+2/0)": {"VASP_eV": 0.58, "dft_eV": 0.62, "difference_as_percent_of_the_gap": 2.8}}, "formation_energy_from_the_elements_in_mid_gap": {"VASP_eV": -0.05, "dft_eV": -0.03}, "search_by_charge": {"+2": "It found no state more than 0.05 eV lower.", "0": "It found no state more than 0.05 eV lower."}}}, "HSE06": {"method": {"name": "HSE06 supercell at one k-point, with the atoms relaxed from where r²SCAN+rVV10 left them after a search in PBEsol, and corrected for its size, with r²SCAN+rVV10's changes of energy in a larger supercell of 96 atoms at four k-points", "program": "Our DFT code, after the semilocal runs in VASP 6.6.1, with our own scripts for the search, the relaxations and the size correction", "known_error": "As it's run here, against 18 measured levels of s and p elements on a site (13 in Si or Ge), this method was 0.08 eV off on average, or 9% of the gap (36% at worst), and mostly too high, where guessing mid-gap is 32% off. That passed our mark. The tests of the method as it's run here weren't blind: the calculation, and our rules for which values count, were refined after results on those cases had been seen, though nothing was fitted to them."}, "values": {"host_band_gap_eV": 1.34, "stable_charges": [2, 0], "further_charges_may_be_stable": true, "transition_levels": [{"charges": "+2/0", "above_valence_band_eV": 0.6, "below_conduction_band_eV": 0.74}]}}, "DD-RSH-CAM": {"method": {"name": "DD-RSH-CAM supercell at one k-point, with the atoms relaxed from where r²SCAN+rVV10 left them after a search in PBEsol, and corrected for its size, with r²SCAN+rVV10's changes of energy in a larger supercell of 96 atoms at four k-points", "program": "Our DFT code, after the semilocal runs in VASP 6.6.1, with our own scripts for the search, the relaxations and the size correction", "known_error": "As it's run here, against 16 measured levels of s and p elements on a site (13 in Si or Ge), this method was 0.10 eV off on average, or 10% of the gap (42% at worst), and mostly too high, where guessing mid-gap is 31% off. That passed our mark. It gave no value for 2 more. The tests of the method as it's run here weren't blind: the calculation, and our rules for which values count, were refined after results on those cases had been seen, though nothing was fitted to them."}, "values": {"host_band_gap_eV": 1.42, "stable_charges": [2, 0], "further_charges_may_be_stable": true, "transition_levels": [{"charges": "+2/0", "above_valence_band_eV": 0.61, "below_conduction_band_eV": 0.81}]}}}, "agreement": "The functionals r²SCAN+rVV10, HSE06 and DD-RSH-CAM agree that this defect can turn positive (a donor level), and that it is stable at a charge of +2 and 0. A level counts here however deep it is, and needn't dope the crystal. Further charges may be stable in each. The one level that can be compared is (+2/0): r²SCAN+rVV10, HSE06 and DD-RSH-CAM put it 44%, 45% and 43% of the way up their gaps, and differ by 2% of the gap. These results aren't independent: the hybrids start from r²SCAN+rVV10's structures and spins, or from each other's, and try no other charge, and r²SCAN+rVV10 takes HSE06's band edges.", "formation_energy_from_the_elements_in_mid_gap": {"about": "The guest comes from its element at 0 K, and any atom that it replaces returns to its own, so no compound limits their chemical potentials. The Fermi level is in the middle of HSE06's gap, and each method has its own lowest charge there. The elements have r²SCAN's structures and magnetic orders in each method, but for weak moments and moves worth under 0.05 eV, and any change that r²SCAN found in a larger supercell is added in each. Unless it's noted otherwise, the r²SCAN and rev-vdW-DF2 values are VASP's, shifted by our DFT code's difference from it on single points in r²SCAN. The HSE06 value comes from the same code and supercells as its levels, with no dispersion forces. The rev-vdW-DF2 value comes from single points in VASP on r²SCAN's structures and spins, at each charge within 0.5 eV of the lowest in r²SCAN. HSE06's and rev-vdW-DF2's formation energies haven't been checked against measurements.", "r²SCAN+rVV10": {"program": "VASP, shifted towards our DFT code", "charge": 0, "energy_eV": -0.03}, "HSE06": {"program": "our DFT code", "charge": 0, "energy_eV": 0.27, "by_charge_with_fermi_level_at_valence_band_top_eV": {"+2": -0.94, "0": 0.27}}, "rev-vdW-DF2": {"program": "VASP, shifted towards our DFT code", "charge": 0, "energy_eV": -0.38}, "agreement": {"on_the_sign": "they disagree", "spread_eV": 0.65, "spread_as_percent_of_the_mean_size": 287}}, "explaining_quantities": {"about": "These are for the first supercell, and the charges that came out stable, except those whose energy is only an estimate. Each functional relaxes from the last one's structure, and stops once it's predicted to gain under 8 meV more (16 in r²SCAN, after its first step), so distances may be a few hundredths of an Å off its own minimum, or still the last one's. One k-point can split bonds that should be equal, by as much as 6% for a soft centre in a narrow gap, and so a splitting of that size doesn't show a real distortion. A guest's move off its site may be false too. Orbitals are Kohn–Sham ones at the supercell's one k-point, which misses the band edges, and count from that functional's own valence-band top with no correction for the cell's charge, so they aren't transition levels. The nearest atoms needn't all be bonded.", "host_band_edges_on_r²SCAN+rVV10's_structure_with_the_mean_potentials_aligned": {"r²SCAN+rVV10": {"valence_band_top_eV": 0.0, "conduction_band_bottom_eV": 1.02}, "HSE06": {"valence_band_top_eV": -0.25, "conduction_band_bottom_eV": 1.08}}, "host_static_permittivity_in_r²SCAN_principal_values": [11.1, 11.1, 11.2], "r²SCAN+rVV10": {"moments_and_shares": "within VASP's atomic spheres", "nearest_atoms_of_the_replaced_atom_Å": {"Al": [2.63, 2.63, 2.63, 2.63]}, "by_charge": {"+2": {"no_atom_moved_in_this_functional": true, "nearest_atoms_Å": {"Al": [2.41, 2.44, 3.19, 3.26]}, "guest_off_its_site_Å": 0.4, "largest_move_of_a_host_atom_Å": 0.36, "the_cell's_moment_μB": 0, "highest_filled_orbital": {"eV": -0.39, "percent_on_the_guest": 0}, "lowest_empty_orbital": {"eV": 1.26, "percent_on_the_guest": 7}}, "0": {"nearest_atoms_Å": {"Al": [2.32, 2.33, 3.21, 3.22]}, "guest_off_its_site_Å": 1.06, "largest_move_of_a_host_atom_Å": 0.72, "the_cell's_moment_μB": 0, "highest_filled_orbital": {"eV": -0.28, "percent_on_the_guest": 0}, "lowest_empty_orbital": {"eV": 1.46, "percent_on_the_guest": 2}}}}, "HSE06": {"moments_and_shares": "Hirshfeld's and Voronoi's, in our DFT code", "nearest_atoms_of_the_replaced_atom_Å": {"Al": [2.62, 2.62, 2.63, 2.63]}, "by_charge": {"+2": {"nearest_atoms_Å": {"Al": [2.41, 2.44, 3.22, 3.29]}, "guest_off_its_site_Å": 0.41, "largest_move_of_a_host_atom_Å": 0.39, "the_cell's_moment_μB": 0, "highest_filled_orbital": {"eV": -0.43, "percent_on_the_guest": 0}, "lowest_empty_orbital": {"eV": 1.62, "percent_on_the_guest": 4}}, "0": {"nearest_atoms_Å": {"Al": [2.32, 2.33, 3.21, 3.23]}, "guest_off_its_site_Å": 1.07, "largest_move_of_a_host_atom_Å": 0.72, "the_cell's_moment_μB": 0, "highest_filled_orbital": {"eV": -0.32, "percent_on_the_guest": 0}, "lowest_empty_orbital": {"eV": 1.79, "percent_on_the_guest": 2}}}}, "DD-RSH-CAM": {"moments_and_shares": "Hirshfeld's and Voronoi's, in our DFT code", "nearest_atoms_of_the_replaced_atom_Å": {"Al": [2.62, 2.62, 2.63, 2.63]}, "by_charge": {"+2": {"nearest_atoms_Å": {"Al": [2.4, 2.43, 3.21, 3.27]}, "guest_off_its_site_Å": 0.41, "largest_move_of_a_host_atom_Å": 0.38, "the_cell's_moment_μB": 0, "highest_filled_orbital": {"eV": -0.43, "percent_on_the_guest": 0}, "lowest_empty_orbital": {"eV": 1.68, "percent_on_the_guest": 5}}, "0": {"nearest_atoms_Å": {"Al": [2.31, 2.32, 3.2, 3.22]}, "guest_off_its_site_Å": 1.06, "largest_move_of_a_host_atom_Å": 0.73, "the_cell's_moment_μB": 0, "highest_filled_orbital": {"eV": -0.31, "percent_on_the_guest": 0}, "lowest_empty_orbital": {"eV": 1.86, "percent_on_the_guest": 2}}}}}, "structure": {"host": {"relaxed_in": "r²SCAN+rVV10", "relaxed_by": "our DFT code", "cell": {"a": 4.179, "c": 5.918}, "sites": [["Al", "2g", 0, 0.5, 0.2691], ["Sb", "1a", 0, 0, 0], ["As", "1c", 0.5, 0.5, 0.5]], "starting_structure": "an ordered model of a disordered alloy, made by putting other elements into a structure from the Materials Project or the Crystallography Open Database and relaxing it with the learned potential PET-OMat"}, "defect_in_r²SCAN+rVV10": {"supercell_vectors_Å": [[-4.179, -8.358, -5.918], [4.179, -8.358, 5.918], [-8.358, 4.179, 5.918]], "the_16_nearest_atoms_from_the_guest_by_charge_Å": {"+2": [["Al", 2.04, 0.02, -1.27], ["Al", -2.07, 0.01, -1.29], ["Al", -0.01, -2.32, 2.18], ["Al", -0.02, 2.39, 2.22], ["As", 2.05, -2.07, -2.58], ["As", 2.06, 2.11, -2.57], ["As", -2.06, -2.09, -2.58], ["As", -2.06, 2.12, -2.58], ["Sb", 4.05, 0.01, 0.43], ["Sb", -4.07, 0.03, 0.42], ["Sb", -0.02, -4.16, 0.35], ["Sb", 0.03, 4.2, 0.34], ["As", -2.12, -2.04, 3.37], ["As", 2.11, -2.06, 3.38], ["Al", 0.0, 2.11, -3.97], ["Al", 0.0, -2.08, -3.99]], "0": [["Al", -0.01, -2.15, 0.85], ["Al", -0.01, 2.16, 0.87], ["Al", -1.41, -0.05, -2.88], ["Al", 1.4, -0.06, -2.9], ["As", -2.18, 2.1, 2.0], ["As", 2.14, 2.12, 2.04], ["As", -2.17, -2.13, 2.0], ["As", 2.14, -2.13, 2.03], ["Sb", 3.7, -0.02, -1.17], ["Sb", -3.76, -0.04, -1.2], ["Al", -2.14, -0.01, 3.31], ["Al", 2.09, -0.01, 3.36], ["Sb", 0.08, 4.0, -1.03], ["Sb", -0.04, -4.03, -1.02], ["Al", 4.09, 2.04, 0.46], ["Al", 4.09, -2.06, 0.47]]}}}, "notes": {"on all the methods": ["Charges from +2 to 0 were calculated, in a supercell of 48 atoms whose images lie 11.1 Å apart. There, at one mean-value k-point, away from Γ, VASP relaxed 53 defect structures with PBEsol, and then, with r²SCAN+rVV10, the best at each charge that the defect held. A relaxation stops, often at its first step in the second functional, once it is predicted to gain under 4 meV more in the first or 8 meV in the second (16 after its first step), and that gain is counted. One that runs out of steps may have up to 50 meV left. The size correction (after Kumagai and Oba) uses a static permittivity of 11.1 to 11.2 by axis. Of the structures in PBEsol, 36 began from random distortions, at charges of +2, +1 and 0. Where PBEsol left other forms near the best there, the lowest few were relaxed in r²SCAN+rVV10 too. That stage, with its finds carried to nearby charges, lowered the first supercell's own state by 0.10 eV at +2 and 0.34 eV at +1.", "No run was made at a negative charge, since the search stops where PBEsol shows no level of the defect's own for more electrons, so such a state isn't ruled out.", "Only the nearest neighbours are listed, so longer bonds may be left out.", "Every value leaves out spin–orbit coupling, which in r²SCAN+rVV10 narrows the host's gap by 0.17 eV (17%).", "The host was relaxed with its symmetry kept. On a coarser k-mesh that both codes took, VASP's gap with the supercell's PAW files differs from our DFT code's in HSE06 by +0.025 eV (+1.9%), and in DD-RSH-CAM by +0.101 eV (+7.2%). The conduction-band bottom is set by our DFT code's gap, so depths below it from VASP's cells would change by as much against VASP's own.", "DD-RSH-CAM's share of exact exchange comes from the electronic permittivity in r²SCAN, and wasn't made self-consistent. Fitted to the screening in the random-phase approximation on r²SCAN's bands, its inverse range is 1.17 Å⁻¹.", "The search can still miss a lower structure. In 91 settled defects of a random sample, twelve further random starting structures at each charge that they held lowered the least energy at some Fermi level by over 0.1 eV in 11, in r²SCAN's first supercell. The median of those falls was 0.4 eV (17% of the gap), and the largest 1.9 eV. Counting unstable charges too, 27 of 424 states fell by over 0.1 eV. This record's values include no such further random structures.", "At a charge of +2 and +1, the stage with random starts replaced the search's earlier state, for a gain of under 0.5 eV. That earlier state didn't go on to any larger supercell or hybrid, where it could be the lower. ", "To scale any error here, 0.1 eV is 7.5% of this crystal's gap in HSE06. The tests and other runs of ours that the methods' notes cite mostly used earlier builds of the programs."], "on r²SCAN+rVV10": ["Aligned by the mean electrostatic potential, HSE06's valence-band top lies 0.25 eV below r²SCAN+rVV10's, and its conduction-band bottom 0.06 eV above r²SCAN+rVV10's, whose gap is 1.02 eV with the supercell's settings. Unless it is said below, a deep level stays put while those edges move, so its depth changes by that edge's shift.", "With r²SCAN+rVV10, VASP also relaxed the states that are stable or nearly so in a larger supercell, of 96 atoms whose images lie 14.5 Å apart, and corrected them likewise. That changed their energies by +0.03 eV at +2, +0.07 eV at +1 and +0.14 eV at 0. In that cell they and the perfect crystal were last relaxed with four k-points in place of one, which by itself changed their energies by up to 0.12 eV. The results include those changes, while the structures and the relaxation that follows a capture are the first cell's. Any other charge takes the change of the nearest one that was repeated. Counting from the valence-band top, the first cell alone gave (+2/0) at 0.53 eV. A still larger cell might move the formation energy by up to as much again, either way.", "The level (+2/0) takes more than one electron at once (negative U), and there the charge +1 lies 0.17 eV higher.", "At a charge of +2, it has 2 Al at 2.41 to 2.44 Å, where Sb had 4 Al at 2.63 Å (of which 2 Al are now 3.19 to 3.26 Å away), and lies 0.4 Å off the site. At a charge of 0, it has 2 Al at 2.32 Å, where Sb had 4 Al at 2.63 Å (of which 2 Al are now 3.21 Å away), and lies 1.1 Å off the site, and 2 Al atoms have moved 0.7 Å off their sites.", "These energies put the crystal 37 meV per atom above its competing phases of other formulas, so it is taken as level with them, which narrows the chemical potentials' range or fixes them.", "At a charge of +1 the defect can capture a hole from the valence-band top, which frees 0.76 eV. The atoms then move, by 6.1 amu^½ Å in mass-weighted distance, and give 0.78 eV to phonons, which is more than that, so it gives off no light. Of that relaxation, 0.04 eV is the correction for the cell's size, mostly for the ions' polarisation beyond it. The motion and its forces are only those within the cell. By the forces that set off that motion, the phonons' mean energy is 22 meV, and so the Huang–Rhys factor is 35. The two states' parabolas cross 0.00 eV up, which is the classical barrier to capture without light. Any error in HSE06's gap passes into these energies. This capture is at the level (+2/+1), 0.76 eV above the valence-band top and 0.58 eV below the conduction-band bottom. That isn't among the levels above, since the state at a charge of +1 misses being stable by 0.17 eV where it comes nearest. In that state, with one unpaired electron and 58% of the atoms' spin on two Al and one Cl, it has 2 Al at 2.36 Å, where Sb had 4 Al at 2.63 Å (of which 2 Al are now 3.22 to 3.29 Å away), and lies 0.8 Å off the site. Stiff modes rule the phonons' mean energy, so the Huang–Rhys factor is a lower bound. In our tests of an earlier version of this method in GaN, emission peaks were 0.15 to 0.9 eV too low, or 4 to 26% of its gap.", "These further numbers aren't settled. At a charge of +1 the search for a trapped electron found one that is bound by 0.63 eV, but only 17% of it lies on its leading atom.", "Cl₂ is taken as no richer than at 1000 K and 1 bar, and all else is at 0 K.", "The chemical potentials rest on energies at 0 K in r²SCAN+rVV10, by our DFT code, of the elements, the host and any competing phases, each relaxed within its symmetry and searched for lower magnetic states in small cells. Those phases were picked from lists of known and predicted crystals by earlier calculations and learned potentials' estimates, so one may have been missed. Unmeasured cells that seem to be only the host with a little of the guest weren't counted."], "on HSE06": ["Our DFT code then relaxed the perfect cell and three of the defect's structures in HSE06, on the same lattice but without dispersion forces. The perfect cell's atoms moved by up to 0.01 Å, which gained 0.01 eV, and the defect's structures were given the same moves beforehand. The valence-band top and the gap of 1.34 eV are HSE06's by our DFT code for the crystal's own cell, whose atoms were relaxed likewise, but on a k-mesh and with its symmetry kept. That widened the gap by 0.01 eV.", "At each structure's end our DFT code searched for a lower electronic state, with the net spin free. The atoms were held in that search, so it can miss a state that is lower only once they have moved. For the states that count it found none more than 0.03 eV lower.", "With r²SCAN+rVV10, VASP also relaxed the states that are stable or nearly so in a larger supercell, of 96 atoms whose images lie 14.5 Å apart, and corrected them likewise. That changed their energies by +0.03 eV at +2, +0.07 eV at +1 and +0.14 eV at 0. In that cell they and the perfect crystal were last relaxed with four k-points in place of one, which by itself changed their energies by up to 0.12 eV. HSE06 wasn't run in that cell, and its energies at those charges are given the same changes. Any other charge takes the change of the nearest one that was repeated.", "As the Fermi level rises through the gap, the defect's charge goes from +2 to 0. (+2/0) lies 0.60 eV above the valence-band top and 0.74 eV below the conduction-band bottom. It takes more than one electron at once (negative U), and there the charge +1 lies 0.25 eV higher. No negative state was found to be stable in the gap.", "Counting from the valence-band top, the study from r²SCAN+rVV10's energies, in HSE06's gap of 1.33 eV on r²SCAN's structure, has (+2/0) at 0.58 eV.", "At a charge of +2, it has 2 Al at 2.41 to 2.44 Å, where Sb had 4 Al at 2.62 Å (of which 2 Al are now 3.22 to 3.29 Å away), and lies 0.4 Å off the site. At a charge of 0, it has 2 Al at 2.32 Å, where Sb had 4 Al at 2.62 Å (of which 2 Al are now 3.22 Å away), and lies 1.1 Å off the site, and 2 Al atoms have moved 0.7 Å off their sites.", "The defect's own relaxation in HSE06 gained 0.01 eV at +2, 0.01 eV at +1 and 0.01 eV at 0.", "The following capture's numbers are only for information, and aren't settled, since one of its two states isn't counted as stable. At a charge of +1 the defect can capture a hole from the valence-band top, which frees 0.85 eV. The atoms then move, by 5.8 amu^½ Å in mass-weighted distance, and give 0.82 eV to phonons, so the emission peaks at 0.03 eV. Of that relaxation, 0.06 eV is the correction for the cell's size, mostly for the ions' polarisation beyond it. The motion and its forces are only those within the cell. By the forces that set off that motion, the phonons' mean energy is 23 meV, and so the Huang–Rhys factor is 35. That makes the band 0.33 eV wide at half its height in the cold, and 0.50 eV at 300 K. The two states' parabolas cross 0.00 eV up, which is the classical barrier to capture without light. Any error in HSE06's gap passes into these energies. This capture is at the level (+2/+1), 0.85 eV above the valence-band top and 0.49 eV below the conduction-band bottom. That isn't among the levels above, since the state at a charge of +1 misses being stable by 0.25 eV where it comes nearest. In that state, with one unpaired electron and 51% of the atoms' spin on two Al, it has 2 Al at 2.35 Å, where Sb had 4 Al at 2.62 Å (of which 2 Al are now 3.22 to 3.28 Å away), and lies 0.8 Å off the site."], "on DD-RSH-CAM": ["Our DFT code then relaxed the perfect cell and three of the defect's structures in DD-RSH-CAM, on the same lattice but without dispersion forces. The perfect cell's atoms moved by up to 0.01 Å, which gained 0.00 eV, and the defect's structures were given the same moves beforehand. The valence-band top and the gap of 1.42 eV are DD-RSH-CAM's by our DFT code for the crystal's own cell, whose atoms were relaxed likewise, but on a k-mesh and with its symmetry kept. That widened the gap by 0.01 eV. DD-RSH-CAM's share of exact exchange falls from 100% at short range to 11% at long range, which is the inverse of the crystal's electronic permittivity, and is half way between at 0.4 Å.", "At each structure's end our DFT code searched for a lower electronic state, with the net spin free. The atoms were held in that search, so it can miss a state that is lower only once they have moved. For the states that count it found none more than 0.03 eV lower.", "With r²SCAN+rVV10, VASP also relaxed the states that are stable or nearly so in a larger supercell, of 96 atoms whose images lie 14.5 Å apart, and corrected them likewise. That changed their energies by +0.03 eV at +2, +0.07 eV at +1 and +0.14 eV at 0. In that cell they and the perfect crystal were last relaxed with four k-points in place of one, which by itself changed their energies by up to 0.12 eV. DD-RSH-CAM wasn't run in that cell, and its energies at those charges are given the same changes. Any other charge takes the change of the nearest one that was repeated.", "As the Fermi level rises through the gap, the defect's charge goes from +2 to 0. (+2/0) lies 0.61 eV above the valence-band top and 0.81 eV below the conduction-band bottom. It takes more than one electron at once (negative U), and there the charge +1 lies 0.24 eV higher. No negative state was found to be stable in the gap.", "Counting from the valence-band top, the study from r²SCAN+rVV10's energies, in HSE06's gap of 1.3 eV, has (+2/0) at 0.58 eV. That puts (+2/0) 0.75 eV below HSE06's conduction-band bottom.", "At a charge of +2, it has 2 Al at 2.40 to 2.43 Å, where Sb had 4 Al at 2.62 Å (of which 2 Al are now 3.21 to 3.27 Å away), and lies 0.4 Å off the site. At a charge of 0, it has 2 Al at 2.32 Å, where Sb had 4 Al at 2.62 Å (of which 2 Al are now 3.21 Å away), and lies 1.1 Å off the site, and 2 Al atoms have moved 0.7 Å off their sites.", "The defect's own relaxation in DD-RSH-CAM gained 0.01 eV at +2, 0.01 eV at +1 and 0.01 eV at 0.", "The following capture's numbers are only for information, and aren't settled, since one of its two states isn't counted as stable. At a charge of +1 the defect can capture a hole from the valence-band top, which frees 0.85 eV. The atoms then move, by 5.8 amu^½ Å in mass-weighted distance, and give 0.79 eV to phonons, so the emission peaks at 0.06 eV. Of that relaxation, 0.06 eV is the correction for the cell's size, mostly for the ions' polarisation beyond it. The motion and its forces are only those within the cell. By the forces that set off that motion, the phonons' mean energy is 23 meV, and so the Huang–Rhys factor is 34. That makes the band 0.32 eV wide at half its height in the cold, and 0.49 eV at 300 K. The two states' parabolas cross 0.00 eV up, which is the classical barrier to capture without light. Any error in DD-RSH-CAM's gap passes into these energies. This capture is at the level (+2/+1), 0.85 eV above the valence-band top and 0.57 eV below the conduction-band bottom. That isn't among the levels above, since the state at a charge of +1 misses being stable by 0.24 eV where it comes nearest. In that state, with one unpaired electron and 50% of the atoms' spin on two Al, it has 2 Al at 2.35 Å, where Sb had 4 Al at 2.62 Å (of which 2 Al are now 3.21 to 3.27 Å away), and lies 0.8 Å off the site."]}, "run_times": ["HSE06 single point, with a search for lower states, in our DFT code, 2 runs (48 atoms): 63 to 538 s each on 8 vCPUs (AMD EPYC, Intel Xeon).", "HSE06 relaxation, with a search for lower states, in our DFT code, 4 runs (48 atoms): 164 to 621 s each on 8 vCPUs (AMD EPYC, Intel Xeon).", "HSE06 band edges of the host in our DFT code, 2 runs (4 atoms): 13 s each on 16 vCPUs (Intel Xeon).", "HSE06 relaxation of the host's own cell in our DFT code (4 atoms): 9 s on 8 vCPUs (AMD EPYC).", "DD-RSH-CAM single point, with a search for lower states, in our DFT code, 2 runs (48 atoms): 99 to 689 s each on 8 vCPUs (AMD EPYC, Intel Xeon).", "DD-RSH-CAM relaxation, with a search for lower states, in our DFT code, 4 runs (48 atoms): 296 to 666 s each on 8 vCPUs (AMD EPYC, Intel Xeon).", "DD-RSH-CAM band edges of the host in our DFT code, 2 runs (4 atoms): 14 to 16 s each on 16 vCPUs (Intel Xeon).", "DD-RSH-CAM relaxation of the host's own cell in our DFT code (4 atoms): 16 s on 8 vCPUs (Intel Xeon).", "HSE06 single point of a reference in our DFT code, 2 runs (2 atoms): 5 to 23 s each on 8 vCPUs (AMD EPYC).", "r²SCAN+rVV10 single point, with a search for lower states, in our DFT code, 3 runs (48 atoms): 30 to 43 s each on 8 vCPUs (AMD EPYC).", "r²SCAN+rVV10 single point of a reference in our DFT code, 2 runs (2 atoms): 3 to 18 s each on 8 vCPUs (AMD EPYC, Intel Xeon)."]}